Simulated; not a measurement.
{"formula": "KTl2SeF", "space_group": "P2_1/m", "property": "effective masses", "method": {"name": "r²SCAN+rVV10 without spin–orbit coupling or phonons, as the bare bands' conductivity masses, averaged over each edge's carriers at 300 K", "program": "The DFT code and BoltzTraP2 26.3.1", "known_error": "In our tests against HSE06 with spin–orbit coupling, r²SCAN's mean masses were 8% off for the electrons of 12 semiconductors and 13% off for the holes of nine, which were mostly too light."}, "notes": ["The layers lie in the ab plane.", "A carrier's mass is the harmonic mean over directions.", "The distance to the next band is the least at one k-point, among the states within 0.1 eV of the edge.", "Spin–orbit coupling on its heavy atoms can change the masses markedly.", "Coordinates of k are in the reciprocal axes of the conventional cell.", "The remaining notes are on the crystal's structure and ground state.", "Without spin–orbit coupling, the gap in r²SCAN+rVV10 of a halide of Tl or Pb is typically about 10% too narrow."], "values": {"electron_mass_mₑ": 0.47, "electron_masses_by_direction_mₑ": {"along b": 0.29, "along a": 0.51, "along c": 1.1}, "electron_mass_within_layers_mₑ": 0.37, "electron_density_of_states_mass_mₑ": 0.82, "effective_density_of_conduction_states_at_300_K_per_cm3": 1.9e+19, "conduction_bottom_at": "near k = (0, 0.36, 0.46)", "distance_to_the_next_conduction_band_eV": 0.5, "hole_mass_mₑ": 1.5, "hole_masses_by_direction_mₑ": {"along b": 1.2, "at 4° from the normal to the bc plane": 1.2, "at 4° from c": 3.2}, "hole_mass_within_layers_mₑ": 1.2, "hole_density_of_states_mass_mₑ": 2.3, "effective_density_of_valence_states_at_300_K_per_cm3": 8.7e+19, "valence_top_at": "near k = (0.11, 0, −0.18)", "distance_to_the_next_valence_band_eV": 0.04}, "structure": {"cell": {"a": 7.035, "b": 4.109, "c": 9.529, "beta": 89.17}, "sites": [["K", "2e", 0.2149, 0.25, 0.4789], ["Tl", "2e", 0.1306, 0.25, 0.8632], ["Tl", "2e", 0.6425, 0.25, 0.854], ["Se", "2e", 0.6098, 0.25, 0.2727], ["F", "2e", 0.9143, 0.25, 0.6535]], "relaxed_in": "r²SCAN+rVV10", "starting_structure": "a calculated one from the Alexandria database"}, "ground_state": {"method": "r²SCAN+rVV10", "program": "dft", "energy_above_hull_meV_per_atom": 87, "magnetic_order": "none"}, "run_times": {"this_property": ["r²SCAN+rVV10 single point with band energies, 6 runs (10 atoms, 36 k-points): from 6 s (bands at 60 k-points) to 22 s (bands at 320 k-points) on 16 vCPUs, summing to 78 s.", "r²SCAN+rVV10 single point with band energies (10 atoms, 36 k-points, bands at 2 k-points): 15 s on 4 vCPUs (Intel Xeon).", "BoltzTraP2, band interpolation and Boltzmann transport (10 atoms, 5 bands, 785 irreducible k-points): 29 s on 4 vCPUs (AMD EPYC).", "Together these used 24 vCPU-minutes."]}}